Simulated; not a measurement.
{"formula": "YbSe4Cl6", "space_group": "P-1", "property": "electric field gradients and quadrupole couplings", "method": {"name": "r²SCAN+rVV10", "program": "dft", "known_error": "In our tests on 74 crystals, none a known magnet or with a U, 83 quadrupole couplings lay typically 10% from the measured ones, but small ones can be far off, and in four salts with nearly degenerate d orbitals Fe's Mössbauer splittings were mostly 1.6 to 3 times too large."}, "notes": ["The gradients are for atoms at rest. Vzz is the tensor's principal value of largest size. A coupling is the size of eQVzz/h, for the isotope's tabulated quadrupole moment Q (Stone, IAEA, INDC(NDS)-0833, 2021). A site's number counts its element's sites in the structure's order.", "Spin–orbit coupling is left out, which can move the gradients at and beside Yb. In our tests it moved some heavy elements' by next to nothing, and Bi's in Bi₂Se₃ by over half.", "The gradients are those of the magnetic state, whose order, uneven filling of the orbitals or slight distortion can give a site a gradient or an asymmetry that the structure's symmetry forbids. Where it makes a site's atoms differ, the largest is given. An NQR line leaves out the hyperfine field of that order, which would split it.", "The remaining notes are on the crystal's structure and ground state.", "r²SCAN binds trivalent Yb too weakly, by about 0.6 eV for each Yb atom beyond its usual error, and divalent YbCl₂ by 0.4, in our tests against measurement. It also puts Yb's filled 4f levels too high, which narrows the gap of a compound of divalent Yb or closes it.", "r²SCAN+rVV10 can give a metal moments that are too large, or that the real one lacks, and can choose the wrong order."], "caution": "Some of these results are doubtful; see the notes after them.", "values": {"sites": {"Yb": {"Vzz_1e21_V_per_m2": null}, "Se1": {"Vzz_1e21_V_per_m2": -17.7, "asymmetry": 0.38}, "Se2": {"Vzz_1e21_V_per_m2": -54.0, "asymmetry": 0.42}, "Cl1": {"Vzz_1e21_V_per_m2": -4.94, "asymmetry": 0.81, "Vzz_axis": "at 79° to its shortest bond (to Yb)", "isotope": "35Cl", "quadrupole_coupling_size_MHz": 9.75, "highest_NQR_line_MHz": 5.38}, "Cl2": {"Vzz_1e21_V_per_m2": 6.36, "asymmetry": 0.44, "Vzz_axis": "at 45° to its shortest bond (to Yb)", "isotope": "35Cl", "quadrupole_coupling_size_MHz": 12.6, "highest_NQR_line_MHz": 6.48}, "Cl3": {"Vzz_1e21_V_per_m2": 26.3, "asymmetry": 0.32, "Vzz_axis": "along its bonds to Cl and Se", "isotope": "35Cl", "quadrupole_coupling_size_MHz": 52.1, "highest_NQR_line_MHz": 26.5}}}, "structure": {"cell": {"a": 6.165, "b": 7.82, "c": 7.217, "alpha": 70.05, "beta": 76.27, "gamma": 71.99}, "sites": [["Yb", "1a", 0, 0, 0], ["Se", "2i", 0.255, 0.6608, 0.4706], ["Se", "2i", 0.4472, 0.4, 0.3487], ["Cl", "2i", -0.0174, 0.3595, 0.8456], ["Cl", "2i", 0.2209, 0.9568, 0.6605], ["Cl", "2i", 0.3917, 0.8988, 0.1618]], "relaxed_in": "r²SCAN+rVV10", "starting_structure": "a calculated one from the Alexandria database"}, "ground_state": {"method": "r²SCAN+rVV10", "program": "dft", "energy_above_hull_meV_per_atom": 96, "magnetic_order": "antiferromagnetic", "kind_of_order_is_decided_in_this_method": false}, "notes_on_the_results": {"notes": ["In 10²¹ V/m², Vzz comes out as +11.1 (asymmetry 0.81) at Yb. That isn't given as a value, since the f shell may be partly filled, and this calculation can't be relied on for which of its orbitals are filled.", "By Löwdin's projections, Cl1's p orbital along the axis of Vzz holds 1.87 electrons, and the two across it 1.81 each on average; Cl2's p orbital along the axis of Vzz holds 1.76 electrons, and the two across it 1.86 each on average; Cl3's p orbital along the axis of Vzz holds 1.44 electrons, and the two across it 1.89 each on average. These counts move charge from anions to cations, so they compare only between sites with like neighbours, and to about 0.03 electron. In our tests such counts followed large changes of a gradient, but not always those of about 10%.", "At Se1 and Se2, a coarser mesh of k-points may change the gradient by up to a quarter, or by 0.04 × 10²¹ V/m² where it is small.", "Where the asymmetry is near 1, Vzz's sign and axis say little.", "The remaining notes are on the crystal's structure and ground state.", "The crystal's relaxation moved far from the starting structure.", "The magnetic order is undecided, since the lowest states are too close to rank with confidence.", "With an open 4f shell on Yb, the crystal may really have a gap: in our tests r²SCAN left none in NaYbS₂, to which HSE06 gave 2.2 eV."]}, "run_times": {"this_property": ["r²SCAN+rVV10 single point with electric field gradients, with its SCF unconverged (22 atoms, 336 k-points, spin-polarised): 46 min on 16 vCPUs (Intel Xeon).", "r²SCAN+rVV10 single point with electric field gradients, 2 runs (22 atoms, spin-polarised): 30 min (160 k-points) and 39 min (336 k-points) on 32 vCPUs (Intel Xeon).", "r²SCAN+rVV10 single point (22 atoms, 168 k-points, spin-polarised): 12 min on 32 vCPUs (Intel Xeon).", "Together these used 55 vCPU-hours."]}}